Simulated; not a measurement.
{"formula": "Cu2Zn3Ga", "space_group": "C2/m", "property": "orbital make-up of the electronic states", "method": {"name": "r²SCAN, with Löwdin's projections of the states", "program": "our DFT code", "known_error": "In our tests on 61 crystals, our DFT code and VASP agreed within 0.05 eV on a centre and 1 point on a share nine times in ten, but another choice of orbitals often changes a share by 10 to 60% of itself, and typically moves a centre by 0.1 eV, or by 0.3 for an early metal's d and 0.7 for a metal's p."}, "notes": ["Our DFT code projects the states on free atoms' orbitals, made orthogonal by Löwdin's method, and our own script averages over energy, so counts and shares are approximate.", "A shell's centre is the mean energy of the middle 80% of its filled states, over all its element's atoms, and its marks are the means around their 10% and 90% points. Its count includes its share of the bonds, so a formally empty shell has one too.", "In our tests against measurement (in arXiv:1505.05245 and arXiv:2007.11150), r²SCAN put the d states of Zn and Cd 1.6 to 3.2 eV too high.", "Energies are from the Fermi level, and states are counted down to −12 eV, or −17 for Zn 3d, Ga 4s and Ga 4p. A shell may have gaps between its marks, so its centre is a mean and needn't be a level. Weight in a distant band can pull a mark far out, and the centre too.", "Densities of states are of both spins, and are converged to about 5%, except beside narrow peaks and in dips. Those at the Fermi level are averaged over about 0.1 eV, so beside a steep edge they take in its tail."], "caution": "Some of these results are doubtful; see the notes after them.", "values": {"filled_shells": {"Cu 3d": {"electrons_per_atom": 9.8, "centre_eV": -3.8, "lower_mark_eV": -4.9, "upper_mark_eV": -2.9}, "Zn 3d": {"electrons_per_atom": 10.0, "centre_eV": -7.96, "lower_mark_eV": -8.6, "upper_mark_eV": -7.4}, "Ga 4s": {"electrons_per_atom": 1.5, "centre_eV": -7.02, "lower_mark_eV": -10.1, "upper_mark_eV": -2.0}, "Ga 4p": {"electrons_per_atom": 3.2, "centre_eV": -3.9, "lower_mark_eV": -8.2, "upper_mark_eV": -0.8}}, "states_at_the_fermi_level_per_eV_per_atom": 0.19, "mean_states_per_eV_per_atom_in_ranges_from_the_fermi_level": {"−1.5 to 0 eV": 0.25, "−0.3 to 0 eV": 0.2, "0 to 0.3 eV": 0.19, "0 to 1.5 eV": 0.22}, "shares_at_the_fermi_level_percent": {"Ga 4p": 29, "Cu 3d": 10, "Ga 4s": 4, "Zn 3d": 2, "the rest": 56}, "states_at_the_fermi_level_per_eV_per_atom_of_its_element": {"Cu 3d": 0.058, "Zn 3d": 0.006, "Ga 4s": 0.042, "Ga 4p": 0.33}}, "structure": {"cell": {"a": 12.241, "b": 4.146, "c": 6.478, "beta": 96.1}, "sites": [["Cu", "4i", 0.045, 0, 0.1836], ["Cu", "4i", 0.2605, 0, 0.3202], ["Zn", "4i", 0.1045, 0, 0.5668], ["Zn", "4i", 0.1929, 0, 0.937], ["Zn", "4i", 0.4316, 0, 0.143], ["Ga", "4i", 0.3589, 0, 0.6848]], "relaxed_in": "r²SCAN", "starting_structure": "a calculated one from the Alexandria database"}, "ground_state": {"method": "r²SCAN", "program": "our DFT code", "energy_above_hull_meV_per_atom": 45, "magnetic_order": "none"}, "notes_on_the_results": {"notes": ["Within 1.5 eV of the Fermi level the density of states, per eV and atom and averaged over about 0.1 eV, is highest (0.30) at the lower end of that range. Within 1.5 eV of the Fermi level it is lowest (0.19) at +0.30 eV.", "The rest of the states lies in shells that aren't named, such as most elements' outer s, or in no orbital, as between the atoms. At the Fermi level it is so large that the named shells are a poor description. Most metals' empty p shells aren't projected on, so their neighbours' counts and shares take in part of that weight."]}, "run_times": {"this_property": ["Our DFT code, r²SCAN single point with density of states (12 atoms, 486 k-points, 2,890-point k-mesh for the density of states): 66 s on 16 vCPUs (AMD EPYC)."]}}